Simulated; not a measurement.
{"formula": "TiVAl2", "space_group": "P4/mmm", "property": "optical response and colour of a metal", "method": {"name": "r²SCAN", "program": "dft", "known_error": "In our tests on 21 metals, its reflectance near 633 nm missed the measured one by 4 percentage points in the median, but by 19 to 28 in copper, TiN and AuAl₂, and in an earlier test by 38 in VN."}, "notes": ["The spectrum is that of independent particles, without local fields or spin–orbit coupling. The free electrons' damping isn't calculated, but taken as 0.1 eV. The transitions between bands are smeared by 0.1 eV, and their lifetimes, which would smooth peaks and dips, are left out.", "A reflectance is a flat surface's at normal incidence, and the colour is that of its mirror reflection in daylight. They and ε are means over polarisations. The film is free-standing and has that mean ε, and the sunlight is AM1.5G. The sphere is far smaller than the wavelength, and a value for a range is a mean over photon energy.", "These are the figures of the magnetic order that is given, and can change much with that order. The plasma energy and colour can be far off if the moments are false.", "The lowest plasmon is taken as the first energy at which ε₁ rises through zero with an ε₂ under 2, or under 5 if that zero is sharp. The strongest peak of energy loss can lie far higher. Over 8 eV ε₁ often grazes zero, so the plasmon can be many eV wide, and another zero could have counted. Its energy hasn't been tested against measurement."], "caution": "The crystal's structure or ground state is in some doubt; see the notes after the results.", "values": {"unscreened_plasma_energy_of_free_electrons_eV": 3.3, "least_unscreened_plasma_energy_over_polarisations_eV": 2.98, "polarisation_of_plasmon_and_onset": "along c", "lowest_plasmon_eV": 16.46, "interband_onset_eV": null, "reflectance_percent": {"450 nm": 51, "550 nm": 53, "633 nm": 53, "650 nm": 53}, "permittivity_at_633_nm": {"ε1": 2.4, "ε2": 22}, "interband_ε2": {"0.5 eV": 38, "0.75 eV": 27, "1 eV": 34, "1.25 eV": 35, "1.5 eV": 26, "2 eV": 21, "3 eV": 13, "5 eV": 8.4}, "colour_CIELAB": {"L*": 78, "a*": -1, "b*": 2, "C*": 2}, "sunlight_absorbed_by_an_opaque_piece_percent": 44, "daylight_through_a_10_nm_film_percent": 22, "width_of_hyperbolic_range_eV": 0.0, "absorption_of_a_small_sphere_in_water_um2_per_um3": {"400 to 700 nm": 15, "700 to 1350 nm": 4.8}, "mean_interband_ε2_from_800_to_2500_nm": 31}, "structure": {"cell": {"a": 2.781, "c": 7.956}, "sites": [["Ti", "1a", 0, 0, 0], ["V", "1b", 0, 0, 0.5], ["Al", "2h", 0.5, 0.5, 0.2563]], "relaxed_in": "r²SCAN", "starting_structure": "a calculated one from the Materials Project"}, "ground_state": {"method": "r²SCAN", "program": "dft", "energy_above_hull_meV_per_atom": 28, "magnetic_order": "antiferromagnetic"}, "notes_on_the_results": {"notes": ["The free electrons' plasma energy is 3.30 eV (3.0 across c and 3.9 along c). The plasmon is given for light polarised along c, where the crystal conducts best. That polarisation's ε₁ first rises through zero at 0.66 eV, but with an ε₂ of 30 that is too damped to count as a plasmon. The lowest zero that is sharp, or has little loss, is the plasmon at 16.46 eV.", "Up to 8 eV, the mean ε₂ of the transitions between bands has local peaks of 35 at 1.2 eV and 12 at 6.6 eV. For light polarised along c, the ε₂ of the transitions between bands is already over 1 at 0.3 eV, the lowest energy that is looked at, so no onset is given. A clear window, in which it stays under 1 just above the plasmon, is looked for only where the plasmon lies under 5 eV.", "At 633 nm, depending on the polarisation, it reflects 52% across c and 55% along c, a contrast of 3 points.", "The absorption of a small sphere of it in water has no strong, clear peak between 0.5 and 5 eV, but rises to 52 μm² per μm³ by 5 eV. The sphere's plasmon needs ε₁ near −3.5 and a small ε₂.", "From 2.00 eV to 2.55 eV, ε₁ is negative for one polarisation and positive for another, and that is the widest of several such stretches. But to count as hyperbolic it has to be larger in size than ε₂ in both, and no such range is 0.05 eV wide. Within that stretch it comes nearest at 2.22 eV, where ε is 2.2 + 20i across c and −2.2 + 20i along c.", "The remaining notes are on the crystal's structure and ground state.", "Only some starts reach its moments, and DFT often gives such a metal moments that the real one lacks, so this one's may not be real."]}, "run_times": {"this_property": ["r²SCAN single point with independent-particle optics (8 atoms, 810 k-points, 405-point k-mesh for the optics, 90 bands, k·p interpolation between the k-points, spin-polarised): 91 s on 4 vCPUs (AMD EPYC)."]}}